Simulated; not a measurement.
{"formula": "CaZnMn3Si5O15", "space_group": "P-1", "property": "effective masses", "method": {"name": "r²SCAN+U without spin–orbit coupling or phonons, as the bare bands' conductivity masses, averaged over each edge's carriers at 300 K", "program": "The DFT code and BoltzTraP2 26.3.1"}, "notes": ["A carrier's mass is the harmonic mean over directions.", "The distance to the next band is the least at one k-point, among the states within 0.1 eV of the edge.", "The moments are held in their order, which a real crystal may have lost at 300 K. Another order, even of nearly the same energy, can halve or double a heavy mass.", "Values are capped at 50 mₑ. A heavier mass is only rough, and the interpolation's noise can make it far too light.", "These masses can depend strongly on the U, and with the same U two codes differed by a quarter in one of our tests. Real carriers in such a crystal may hop as small polarons, which are left out.", "Coordinates of k are in the reciprocal axes of the conventional cell.", "The remaining notes are on the crystal's structure and ground state.", "In our tests on oxides of divalent Mn or Ni, the gap in r²SCAN with a U was mostly too narrow, by up to 1.8 eV.", "r²SCAN+U can choose the wrong magnetic order, or give one to a crystal that really has none."], "caution": "Some of these results are doubtful; see the notes after them.", "structure": {"cell": {"a": 6.716, "b": 7.714, "c": 11.72, "alpha": 105.28, "beta": 92.03, "gamma": 93.36}, "sites": [["Ca", "2i", 0.1294, 0.0451, 0.1959], ["Zn", "2i", 0.3118, 0.3156, 0.4814], ["Mn", "2i", 0.3147, 0.4924, 0.7725], ["Mn", "2i", 0.3733, 0.6827, 0.0573], ["Mn", "2i", 0.4629, 0.8832, 0.3549], ["Si", "2i", 0.0013, 0.2248, 0.6215], ["Si", "2i", 0.1399, 0.269, 0.9726], ["Si", "2i", 0.2068, 0.4592, 0.2437], ["Si", "2i", 0.2597, 0.7415, 0.5892], ["Si", "2i", 0.3502, 0.9262, 0.8465], ["O", "2i", 0.0106, 0.5761, 0.2801], ["O", "2i", 0.0597, 0.7347, 0.5057], ["O", "2i", 0.0788, 0.7422, 0.0857], ["O", "2i", 0.1345, 0.3139, 0.1171], ["O", "2i", 0.1516, 0.9241, 0.3528], ["O", "2i", 0.2019, 0.055, 0.9363], ["O", "2i", 0.2055, 0.8604, 0.7224], ["O", "2i", 0.2392, 0.2023, 0.6221], ["O", "2i", 0.2433, 0.3254, 0.3247], ["O", "2i", 0.3101, 0.3996, 0.9368], ["O", "2i", 0.3184, 0.5477, 0.6001], ["O", "2i", 0.3911, 0.5985, 0.2346], ["O", "2i", 0.3934, 0.7518, 0.8905], ["O", "2i", 0.4485, 0.838, 0.5398], ["O", "2i", 0.4591, 0.9545, 0.1786]], "relaxed_in": "r²SCAN+U (U = 1.7 eV on Mn)", "starting_structure": "a calculated one from the Open Quantum Materials Database"}, "values": {"electron_mass_mₑ": 0.46, "electron_masses_by_direction_mₑ": {"at 11° from the normal to the ab plane": 0.44, "at 23° from [1−10]": 0.46, "at 18° from [110]": 0.47}, "electron_density_of_states_mass_mₑ": 0.45, "effective_density_of_conduction_states_at_300_K_per_cm3": 7.6e+18, "conduction_bottom_at": "Γ", "distance_to_the_next_conduction_band_of_its_spin_eV": 1.29, "hole_mass_mₑ": 5.3, "hole_masses_by_direction_mₑ": {"along a": 1.8, "at 5° from b": "over 50", "at 4° from the normal to the ab plane": "over 50"}, "hole_density_of_states_mass_mₑ": 7.7, "effective_density_of_valence_states_at_300_K_per_cm3": 5.3e+20, "valence_top_at": "zone-boundary point k = (0.5, 0, 0)", "distance_to_the_next_valence_band_of_its_spin_eV": 0.24}, "ground_state": {"method": "r²SCAN+U", "program": "dft", "energy_above_hull_meV_per_atom": 2, "magnetic_order": "antiferromagnetic", "kind_of_order_is_decided_in_this_method": false}, "notes_on_the_results": {"notes": ["Holes, whose edge lies at the zone-boundary point k = (0.5, 0, 0): 1.79 mₑ along a, 250 at 5° from b and 760 at 4° from the normal to the ab plane, with a harmonic mean of 5.31. Their density-of-states mass, with all bands and valleys, is 7.69 mₑ. At the edge's own wavevector, the next band of its spin lies 0.33 eV lower. Among the states within 0.1 eV of the edge, that vertical distance falls to about 0.24 eV.", "The remaining notes are on the crystal's structure and ground state.", "The magnetic order is undecided, since the lowest states are too close to rank with confidence.", "The gap depends on the order: in r²SCAN+U and on the same k-points, another state, with a net moment of 5.0 μB per formula unit, has a gap that is 0.08 eV narrower."], "on_the_method": {"known_error": "We have no test on magnets or on bands as narrow as its holes', whose masses depend strongly on the functional and the U, and whose real carriers often hop as small polarons."}}, "run_times": {"this_property": ["r²SCAN+U single point with band energies, 6 runs (50 atoms, 72 k-points, spin-polarised): from 87 s (bands at 7 k-points) to 9.1 min (bands at 320 k-points) on 16 vCPUs (AMD EPYC), summing to 35 min.", "BoltzTraP2, band interpolation and Boltzmann transport (50 atoms, 10 bands, 575 irreducible k-points): 25 s on 4 vCPUs (AMD EPYC).", "Together these used 9.4 vCPU-hours."]}}